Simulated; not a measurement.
{"formula": "MnMoN2", "space_group": "Pbcm", "property": "electronic permittivity and Born charges", "method": {"name": "HSE06 perturbation theory, with the ions held, on the structure from r²SCAN, in its magnetic order", "program": "dft", "known_error": "In our tests of HSE06 on 15 magnetic insulators, beside four in which it gave no value or didn't finish, the electronic permittivity was typically 6% from the measured one, and no crystal's mean error was much over 10%, except in two compounds of Eu, whose values were 20 and 51% too high."}, "notes": ["The structure's stability wasn't tested in HSE06.", "The remaining notes are on the crystal's structure and ground state.", "r²SCAN can choose the wrong magnetic order, or give one to a crystal that really has none."], "caution": "Some of these results are doubtful; see the notes after them.", "structure": {"cell": {"a": 2.896, "b": 5.037, "c": 11.014}, "sites": [["Mn", "4c", 0.2117, 0.25, 0], ["Mo", "4d", 0.2504, 0.249, 0.25], ["N", "8e", 0.2527, 0.5839, 0.6319]], "relaxed_in": "r²SCAN", "starting_structure": "a calculated one from the Materials Project"}, "values": {"electronic_permittivity": null, "refractive_index": null, "principal_refractive_indices": null, "birefringence": null, "reflectance_below_the_gap": null, "electronic_polarisability_Å3_per_formula_unit": null, "electronic_permittivity_tensor": null, "born_charges_e": null}, "ground_state": {"method": "r²SCAN", "program": "dft", "energy_above_hull_meV_per_atom": 11, "magnetic_order": "antiferromagnetic"}, "notes_on_the_results": {"notes": ["The numbers that follow are only as calculated, and are too unsure to count as results. The response to a field didn't converge with the k-points of our usual mesh, and a run on a finer one gave no result.", "Electronic permittivity ε∞, with the ions held: 15.38 along a, 15.62 along b and 10.81 along c, with a mean of 13.94. Well below the gap and above the vibrations, the mean gives a refractive index of 3.733, and the birefringence is 0.665.", "Born charges in e, as means over directions: Mn +2.72 (principal values +2.18, +2.25 and +3.72), Mo +0.97 (principal values +0.63, +1.11 and +1.16), N −1.84 (principal values −2.18, −1.72 and −1.62).", "Where the gap without exact exchange is narrow or closed, as it is here, HSE06's electronic permittivity can be far off.", "The remaining notes are on the crystal's structure and ground state.", "The crystal's relaxation began in space group P6_3/mmc with 8 atoms in the primitive cell, and didn't keep that symmetry.", "The crystal lies 11 meV per atom above another structure of this formula, one from our own calculations in space group P6_3/mmc.", "A non-collinear magnetic order, of which none was calculated, is likely to be lower.", "Without a U, the gap in r²SCAN of a compound with moments on an open d shell can be several times too narrow."]}, "run_times": {"this_property": ["HSE06 single point (32 atoms, 24 k-points, spin-polarised): 49 s on 16 vCPUs (AMD EPYC).", "HSE06 DFPT permittivity and Born charges with their ground state (32 atoms, 24 k-points, spin-polarised): 43 min on 32 vCPUs (AMD EPYC).", "PBEsol+U single point (32 atoms, 36 k-points, spin-polarised): 19 s on 4 vCPUs (AMD EPYC).", "PBEsol+U single point (32 atoms, 120 k-points, spin-polarised): 17 s on 16 vCPUs (AMD EPYC).", "PBEsol+U single point with band energies, 3 runs (32 atoms, 120 k-points, spin-polarised): from 20 s (bands at 7 k-points) to 42 s (bands at 103 k-points) on 16 vCPUs (AMD EPYC), summing to 84 s.", "HSE06 DFPT permittivity and Born charges with their ground state, unfinished (32 atoms, 108 k-points, spin-polarised): 11 h on 32 vCPUs (AMD EPYC).", "Together these used 372 vCPU-hours."]}}